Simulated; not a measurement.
{"series": "Binding of F⁻, to give M(IV) with 7 × fluoride, at a net charge of −3", "what_changes": "the element M", "about": "These values are gathered from the members' own records, and the series may have further members that aren't given here. A pair of members is compared in the methods that have both. The methods disagree on it if two put it in opposite orders, each by more than any stated margin, and it's otherwise too close to tell if one is within that margin. Signs are counted likewise. A percentage is null where the mean size is within the margin. Agreement between methods doesn't show that they're right.", "quantities": [{"quantity": "log₁₀ K of binding, with 12 outer waters", "methods_and_checks": ["Single points in def2-TZVPD and SMD water, with any CCSD(T) in a local approximation (DLPNO) and near its basis limit, on B3LYP-D4's structures and vibrations of the lowest forms that a learned potential proposed, at 25 °C. Any CCSD(T) has ωB97M-V's outer waters. All methods share their arrangements, which scatter by about 6 kJ/mol a solute, so small differences between members may be chance. Against 553 binding constants that were measured, or follow from measured constants, ωB97M-V's values with 12 outer waters were 2.5 powers of ten off on average (50% of their mean size), with a mean error of +1.8. The other methods' average misses were: PBE0-D3(BJ) 3.3, r²SCAN-D4 2.9, CCSD(T) 2.5 (on 131). Between like-charged cases that differ only in the ion or the ligand, the 2741 changes were off by 67% of their measured mean size, and 92% of the 1754 of a power of ten or more had the right sign. Within one oxidation state, the 2708 changes were off by 67% of their measured mean size, and 92% of the 1736 of a power of ten or more had the right sign. The check of ωB97M-V, whose marks were 2 powers of ten, 50% and 85%, was missed."], "members": [{"member": "Ti", "note": "[TiF₆]²⁻ + F⁻ ⇌ [TiF₇]³⁻. Its record lists a doubt.", "ωB97M-V": -13.4, "PBE0-D3(BJ)": -17.1, "r²SCAN-D4": -13.3}, {"member": "Zr", "note": "[ZrF₆]²⁻ + F⁻ ⇌ [ZrF₇]³⁻.", "ωB97M-V": -4.3, "PBE0-D3(BJ)": -6.7, "r²SCAN-D4": -4.8}, {"member": "Ce", "note": "[CeF₆]²⁻ + F⁻ ⇌ [CeF₇]³⁻.", "ωB97M-V": 0.7, "PBE0-D3(BJ)": -1.0, "r²SCAN-D4": 0.6}, {"member": "Hf", "note": "[HfF₆]²⁻ + F⁻ ⇌ [HfF₇]³⁻.", "ωB97M-V": -2.8, "PBE0-D3(BJ)": -5.4, "r²SCAN-D4": -3.5}], "agreement": {"margin": 0.5, "all methods": {"on_each_member's_sign": {"agree": 3, "disagree": 1}, "on_each_pair's_order": {"agree": 6, "disagree": 0}}, "PBE0-D3(BJ) against ωB97M-V": {"on_each_member's_sign": {"agree": 3, "disagree": 1}, "on_each_pair's_order": {"agree": 6, "disagree": 0}, "mean_difference": -2.6, "mean_absolute_difference_as_percent_of_the_mean_size": 49.1, "mean_absolute_difference_in_changes_between_members_as_percent_of_their_mean_size": 14.2}, "r²SCAN-D4 against ωB97M-V": {"on_each_member's_sign": {"agree": 4, "disagree": 0}, "on_each_pair's_order": {"agree": 6, "disagree": 0}, "mean_difference": -0.3, "mean_absolute_difference_as_percent_of_the_mean_size": 6.6, "mean_absolute_difference_in_changes_between_members_as_percent_of_their_mean_size": 6.4}}}, {"quantity": "log₁₀ K of binding, with no outer waters", "methods_and_checks": ["Single points in def2-TZVPD and SMD water, with any CCSD(T) in a local approximation (DLPNO) and near its basis limit, on B3LYP-D4's structures and vibrations of the lowest forms that a learned potential proposed, at 25 °C. Each species' form was chosen by ωB97M-V, allowing for outer waters, and so needn't be its lowest without them, or in another method. Against 553 binding constants that were measured, or follow from measured constants, ωB97M-V's values with no outer waters were 9.3 powers of ten off on average (185% of their mean size), with a mean error of +9.3. The other methods' average misses were: PBE0-D3(BJ) 10.0, r²SCAN-D4 10.1, LC-ωPBE-D3(BJ) 10.4, CCSD(T) 9.1 (on 188). Between like-charged cases that differ only in the ion or the ligand, the 2741 changes were off by 121% of their measured mean size, and 93% of the 1754 of a power of ten or more had the right sign. Within one oxidation state, the 2708 changes were off by 120% of their measured mean size, and 93% of the 1736 of a power of ten or more had the right sign. The check of ωB97M-V, whose marks were 2 powers of ten, 50% and 85%, was missed."], "members": [{"member": "Ti", "note": "[TiF₆]²⁻ + F⁻ ⇌ [TiF₇]³⁻. Its record lists a doubt.", "ωB97M-V": -17.2, "PBE0-D3(BJ)": -18.9, "r²SCAN-D4": -15.8, "LC-ωPBE-D3(BJ)": -19.7}, {"member": "Zr", "note": "[ZrF₆]²⁻ + F⁻ ⇌ [ZrF₇]³⁻.", "ωB97M-V": -2.1, "PBE0-D3(BJ)": -3.7, "r²SCAN-D4": -1.2, "LC-ωPBE-D3(BJ)": -4.3}, {"member": "Ce", "note": "[CeF₆]²⁻ + F⁻ ⇌ [CeF₇]³⁻.", "ωB97M-V": 1.1, "PBE0-D3(BJ)": -0.7, "r²SCAN-D4": 2.0, "LC-ωPBE-D3(BJ)": -1.7}, {"member": "Hf", "note": "[HfF₆]²⁻ + F⁻ ⇌ [HfF₇]³⁻.", "ωB97M-V": -2.5, "PBE0-D3(BJ)": -4.2, "r²SCAN-D4": -1.8, "LC-ωPBE-D3(BJ)": -4.7}], "agreement": {"margin": 0.5, "all methods": {"on_each_member's_sign": {"agree": 3, "disagree": 1}, "on_each_pair's_order": {"agree": 5, "disagree": 0, "too_close_to_tell": 1}}, "PBE0-D3(BJ) against ωB97M-V": {"on_each_member's_sign": {"agree": 3, "disagree": 1}, "on_each_pair's_order": {"agree": 5, "disagree": 0, "too_close_to_tell": 1}, "mean_difference": -1.7, "mean_absolute_difference_as_percent_of_the_mean_size": 29.7, "mean_absolute_difference_in_changes_between_members_as_percent_of_their_mean_size": 1.1}, "r²SCAN-D4 against ωB97M-V": {"on_each_member's_sign": {"agree": 4, "disagree": 0}, "on_each_pair's_order": {"agree": 5, "disagree": 0, "too_close_to_tell": 1}, "mean_difference": 0.975, "mean_absolute_difference_as_percent_of_the_mean_size": 17.0, "mean_absolute_difference_in_changes_between_members_as_percent_of_their_mean_size": 3.8}, "LC-ωPBE-D3(BJ) against ωB97M-V": {"on_each_member's_sign": {"agree": 3, "disagree": 1}, "on_each_pair's_order": {"agree": 5, "disagree": 0, "too_close_to_tell": 1}, "mean_difference": -2.42, "mean_absolute_difference_as_percent_of_the_mean_size": 42.4, "mean_absolute_difference_in_changes_between_members_as_percent_of_their_mean_size": 3.8}}}, {"quantity": "the product's shortest bond from the centre to that ligand, in Å", "methods_and_checks": ["B3LYP-D4 in C-PCM water, with no outer waters. Each species' form was chosen by ωB97M-V, allowing for outer waters, and so needn't be its lowest without them, or in another method."], "members": [{"member": "Ti", "note": "In [TiF₇]³⁻.", "B3LYP-D4": 1.898}, {"member": "Zr", "note": "In [ZrF₇]³⁻.", "B3LYP-D4": 2.084}, {"member": "Ce", "note": "In [CeF₇]³⁻.", "B3LYP-D4": 2.23}, {"member": "Hf", "note": "In [HfF₇]³⁻.", "B3LYP-D4": 2.085}]}]}